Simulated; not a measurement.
{"formula": "BaSr2InN", "space_group": "P4/mmm", "property": "magnetic ground state among collinear orders", "method": {"name": "r²SCAN+rVV10", "program": "dft", "known_error": "On metals with no moment on V to Ni or in an f shell in our tests, it told rightly whether a magnet has a net moment or is an antiferromagnet in 4 of 7, gave moments to 7 of 18 that have no magnetic order, and made weak magnets' moments several times too large. Its competing phases and elements may have used any of our builds. Put on one zero, their energies agreed within 0.13 meV per atom in nine of ten, but about one magnetic run in fifty ended in another state."}, "notes": ["The moments are spins alone, and a site's is that within a sphere whose radius is about 0.4 of its atom's shortest bond.", "r²SCAN+rVV10 can give a metal moments that are too large, or that the real one lacks, and can choose the wrong order."], "caution": "Some of these results are doubtful; see the notes after them.", "values": {"magnetic_order": "antiferromagnetic", "kind_of_order_is_decided_in_this_method": true, "net_moment_μB_per_formula_unit": 0.0, "site_moments_μB": {"In": [0.57, -0.57]}, "list_of_orders": [{"order": "the ground state's order (spins opposed in half of the In–In pairs at 5.26 Å and none at 5.56 Å)", "energy_meV_per_magnetic_atom": -33}, {"order": "parallel spins", "energy_meV_per_magnetic_atom": 0}, {"order": "spins opposed in all of the In–In pairs at 5.26 Å and none at 5.56 Å", "energy_meV_per_magnetic_atom": 11.2}, {"order": "spins opposed in half of the In–In pairs at 5.26 Å and all at 5.56 Å", "energy_meV_per_magnetic_atom": 11.7}]}, "structure": {"cell": {"a": 5.244, "c": 5.61}, "sites": [["Ba", "1a", 0, 0, 0], ["Sr", "2e", 0, 0.5, 0.5], ["In", "1c", 0.5, 0.5, 0], ["N", "1b", 0, 0, 0.5]], "relaxed_in": "r²SCAN+rVV10", "starting_structure": "a calculated one from the Alexandria database"}, "ground_state": {"method": "r²SCAN+rVV10", "program": "dft", "energy_above_hull_meV_per_atom": 76}, "notes_on_the_results": {"notes": ["By their coarse meshes of k-points, the list's energies can be several meV off.", "Spins are opposed in half of the In–In pairs at 5.24 Å and in none at 5.61 Å. The spins form alternating (100) layers, 5.2 Å apart.", "This is the lowest state found from seven collinear starts. The list's distances and energies, per In, are from rougher runs with fewer k-points, on the structure relaxed from parallel spins. With the two compared states relaxed and with the full k-points, this state lies 43 meV per In below parallel spins. The list leaves out further states, from +19.6 up.", "In its magnetic order, a distortion strains the crystal by up to 0.8%, which is averaged out in the structure that is given."]}}